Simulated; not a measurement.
{"subject": "A step of wet etching: the Si–Si bond of Si(OH)₃–SiH₃, attacked in water by F⁻, with 1 further water molecule", "context": "The cluster is a free molecule that stands for one site of silicon, with no lattice to hold it. The etchant is met in ammonium fluoride and buffered HF. Clusters and etchants are crossed systematically, so this needn't be a workable etch, and one step's rate isn't a film's etch rate.", "cluster_smiles": "O[Si:1](O)(O)[SiH3:2]", "etchant_smiles": "[F-:3]", "numbered_atoms": "1 is the centre, 2 leaves it, and 3 or an atom like it attacks. Protons on N, O, S and halogens are free to move, so the names are of the starting forms.", "total_charge": -1, "method": {"search": "A learned potential (OrbMol-v2), with a correction for the solvent that we fitted to DFT, searched at random for the complexes, intermediates and saddles, with protons passing directly or by way of the other molecules. It kept only paths on which the named etchant breaks the named bond, though a water may bind the centre too, and which leave the cluster's other bonds whole. So an attack by another of the molecules, on another bond or on a capping group may be faster. Most of that search ran on a quicker network that we taught to copy the potential, which then refined the lowest. All structures are closed shells, so no path by way of radicals, or of the solid's own electrons and holes, was searched.", "structures_and_vibrations": "B3LYP-D4 in PySCF, in a C-PCM continuum of water with SMD's radii (but at least 2 Å for metals), then converged the lowest candidates, followed each saddle downhill to both its ends by relaxations in short steps, and gave the vibrations, by differences of its forces. Its basis is def2-SVP on H to F, and def2-TZVP on heavier atoms without the main groups' f functions, with diffuse functions on N, chalcogens and halogens. Every structure, vibration and energy here is from DFT or beyond. ", "energies": "Final energies are single points by PySCF, in the def2-TZVPD basis with density fitting, in SMD's continuum of water at 25 °C, with SMD18's radii for Br and I and at least 2 Å for each metal. Elements past Kr have def2's scalar-relativistic core potentials, and there is no other relativity, no spin–orbit coupling and no counterpoise correction. The second continuum is C-PCM, with 1.2 times the van der Waals radii (1.32 Å for H, and at least 2.4 Å for metals) and no surface tensions. The values in a vacuum are on the same structures. There most ions with two or more negative charges don't bind their last electrons, which only the basis holds in. CCSD(T) is a composite estimate of its basis limit in a vacuum, with ωB97M-V's solvation energy added: Hartree–Fock in quadruple zeta, MP2's correlation extrapolated from triple and quadruple zeta (both by PySCF), and Psi4's DLPNO-CCSD(T) less its local MP2 in triple zeta, with its normal cut-offs, but for a tight one on pairs and looser ones on triples. The bases are jun-cc-pV(n+d)Z for H, B to F and Al to Cl, cc-pwCVnZ for the d block, and aug-cc-pwCVnZ less its highest diffuse shell for the heavier p block, with core potentials from Cu on. The d block's outer cores and the heavier p block's d shells are correlated, and other cores are frozen. On 14 small reactions of ours, the local approximation was 0.014 eV (0.6% of their mean size) from canonical CCSD(T) on average, and at most 0.04 eV (3%), and bound every complex a little too weakly.", "charges_and_bond_orders": "Charges, Wiberg's bond orders (both in intrinsic atomic orbitals) and frontier levels are ωB97M-V's in SMD. Atoms are numbered by their lines in that point's own structure, and angles are in degrees.", "free_energies": "A free energy adds to each method's energy the zero-point and thermal terms of a rigid rotor and harmonic oscillator, with Grimme's free-rotor entropy for soft modes, at 1 mol/L. Each state is the lowest arrangement that was found for it, with no symmetry number or entropy of conformers, so values are for one bond. Changes of conformer and of hydrogen bonds, the moves of protons away from an intermediate's centre or within the reactants' and products' complexes, and a metal's uptake of water are all taken to be fast.", "barriers_and_rates": "The barrier is the largest rise in free energy along the path, from the separate reactants, their complex, or any intermediate that is reached before that rise's top. B3LYP-D4, with estimated thermal terms, judges which minima off the path are so reached. But where such a minimum seemed deep enough to raise the barrier, and its way in lay within about 30 kJ/mol of that top, ωB97M-V at 25 °C settles it for all methods. Every method's barrier is along the path that is lowest by ωB97M-V, which needn't be its own lowest. Rates are Eyring's, with no tunnelling or recrossing. The continuum is that of pure water at 25 °C at every temperature, which is a rough stand-in for a hot or concentrated bath, and its own entropy is counted in the energy. Bringing molecules together costs a gas's entropy here, so a barrier from the separate reactants probably grows too fast with temperature, by roughly 15 kJ/mol in 100 K, and these rates give no reliable activation energy."}, "known_errors": "These calculations missed their check against measurements, in every method. On 31 measured rates of molecules in water, ωB97M-V's barriers are 13 kJ/mol (17%) off on average, which is over a hundredfold in rate. It orders 49 of 53 clearly different pairs of molecules' rates rightly, but its differences are about as far off as the measured ones are large. Against 19 etch rates of Si, Ge and their compounds, each taken as one site's barrier, it's 27 kJ/mol (30%) off, and orders only 16 of 21 clear pairs rightly, so it doesn't predict selectivities. Its 22 activation energies are 30 kJ/mol (51%) too low on average. No molecule tested an oxidation, fluoride's attack on Si, or any bond of Si or Ge but Si–O, and nothing tested HfO₂, ZrO₂, a low-k film or any III–V compound but AlN. For Si–Si and Si–H bonds, ωB97M-V's barriers are 4 kJ/mol (5%) off on average against five etch rates of silicon, in baths with no oxidant. The continuum alone hydrates a small ion too weakly, so with few waters the separate reactants lie too high, by tens of kJ/mol where there are none, and the levels above them are too low. The barrier can still be much higher, with so little water to carry a proton or hydrate the group that leaves. In our own tests, three new searches in place of the one, with an earlier and less thorough way of following them up, moved 102 barriers by 4 kJ/mol (6%) on average, 13 of them by over 10, and by at most 26. Converging and vibrating the structures again in a triple-zeta basis on every atom moved 21 smaller cases' barriers by 1.2 kJ/mol (1.4%) on average, and by at most 4. The forces leave out the grid's response. Adding it, on a finer grid, moved 34 structures' free energies by 0.3 kJ/mol on average (0.4% of a typical barrier), and by at most 3.", "separate_reactants": {"about": "The zero of every level is the cluster alone at 1 mol/L, and the etchant together with its waters at 1 mol/L, each in the continuum.", "cluster": {"centre": "Si2", "centre's_charge": 1.56, "centre's_neighbours": [{"atoms": "Si2–Si5", "group": "SiH₃, which leaves", "length_ang": 2.341, "bond_order": 0.9, "charge": 0.3}, {"atoms": "Si2–O1", "group": "OH", "length_ang": 1.649, "bond_order": 0.74, "charge": -0.91, "hydrogen_bonds_accepted": 0, "angle_from_the_leaving_atom": 114}, {"atoms": "Si2–O3", "group": "OH", "length_ang": 1.648, "bond_order": 0.76, "charge": -0.91, "hydrogen_bonds_accepted": 0, "angle_from_the_leaving_atom": 105}, {"atoms": "Si2–O4", "group": "OH", "length_ang": 1.649, "bond_order": 0.74, "charge": -0.91, "hydrogen_bonds_accepted": 0, "angle_from_the_leaving_atom": 114}], "highest_filled_eV": -10.131, "lowest_empty_eV": 0.69}, "etchant_with_its_waters": {"molecules": "F⁻ + H₂O", "highest_filled_eV": -10.599}}, "mechanism": "associative: the centre takes a new group, and the bond breaks afterwards", "lowest_path_found": [{"point": "the reactants' complex", "molecules": "Si₂H₆O₃ + F⁻ + H₂O", "free_energy_at_25_C_kJ_per_mol": {"ωB97M-V": -14.4, "PBE0-D3(BJ)": -19.0, "r²SCAN-D4": -24.0, "LC-ωPBE-D3(BJ)": -11.0, "CCSD(T)": -14.4, "ωB97M-V in C-PCM": -18.4}, "energy_without_thermal_terms_by_ωB97M-V_kJ_per_mol": -61.9, "centre": "Si2", "centre's_charge": 1.56, "centre's_neighbours": [{"atoms": "Si2–Si5", "group": "SiH₃, which leaves", "length_ang": 2.343, "bond_order": 0.88, "charge": 0.27}, {"atoms": "Si2–O1", "group": "OH", "length_ang": 1.652, "bond_order": 0.75, "charge": -0.92, "hydrogen_bonds_accepted": 0, "angle_from_the_leaving_atom": 106}, {"atoms": "Si2–O3", "group": "OH", "length_ang": 1.632, "bond_order": 0.78, "charge": -0.98, "hydrogen_bonds_accepted": 0, "angle_from_the_leaving_atom": 112}, {"atoms": "Si2–O4", "group": "OH", "length_ang": 1.648, "bond_order": 0.74, "charge": -0.95, "hydrogen_bonds_accepted": 0, "angle_from_the_leaving_atom": 111}]}, {"point": "saddle 1", "what": "Between the two ends of its descents, Si2–F6 forms.", "unstable_mode_per_cm": "128i", "that_mode_mostly_changes": ["Si2–F6"], "free_energy_at_25_C_kJ_per_mol": {"ωB97M-V": 1.4, "PBE0-D3(BJ)": 8.7, "r²SCAN-D4": -0.7, "LC-ωPBE-D3(BJ)": 11.6, "CCSD(T)": 5.3, "ωB97M-V in C-PCM": 1.3}, "energy_without_thermal_terms_by_ωB97M-V_kJ_per_mol": -52.1, "centre": "Si2", "centre's_charge": 1.54, "centre's_neighbours": [{"atoms": "Si2–Si5", "group": "SiH₃, which leaves", "length_ang": 2.328, "bond_order": 0.89, "charge": 0.3}, {"atoms": "Si2–O1", "group": "OH", "length_ang": 1.663, "bond_order": 0.73, "charge": -0.93, "hydrogen_bonds_accepted": 0, "angle_from_the_leaving_atom": 118}, {"atoms": "Si2–O3", "group": "OH", "length_ang": 1.671, "bond_order": 0.71, "charge": -0.93, "hydrogen_bonds_accepted": 0, "angle_from_the_leaving_atom": 119}, {"atoms": "Si2–O4", "group": "OH", "length_ang": 1.69, "bond_order": 0.67, "charge": -0.94, "hydrogen_bonds_accepted": 0, "angle_from_the_leaving_atom": 101}, {"atoms": "Si2–F6", "group": "F", "length_ang": 2.246, "bond_order": 0.19, "charge": -0.71, "hydrogen_bonds_accepted": 1, "angle_from_the_leaving_atom": 75}]}, {"point": "intermediate 1", "what": "an adduct", "molecules": "Si₂H₆O₃F⁻ + H₂O", "free_energy_at_25_C_kJ_per_mol": {"ωB97M-V": -15.0, "PBE0-D3(BJ)": -7.3, "r²SCAN-D4": -15.4, "LC-ωPBE-D3(BJ)": -5.2, "CCSD(T)": -14.3, "ωB97M-V in C-PCM": -13.9}, "energy_without_thermal_terms_by_ωB97M-V_kJ_per_mol": -66.5, "centre": "Si2", "centre's_charge": 1.57, "centre's_neighbours": [{"atoms": "Si2–Si5", "group": "SiH₃, which leaves", "length_ang": 2.356, "bond_order": 0.85, "charge": 0.24}, {"atoms": "Si2–O1", "group": "OH", "length_ang": 1.693, "bond_order": 0.68, "charge": -0.93, "hydrogen_bonds_accepted": 0, "angle_from_the_leaving_atom": 122}, {"atoms": "Si2–O3", "group": "OH", "length_ang": 1.692, "bond_order": 0.69, "charge": -0.93, "hydrogen_bonds_accepted": 0, "angle_from_the_leaving_atom": 121}, {"atoms": "Si2–O4", "group": "OH", "length_ang": 1.757, "bond_order": 0.56, "charge": -0.92, "hydrogen_bonds_accepted": 1, "angle_from_the_leaving_atom": 92}, {"atoms": "Si2–F6", "group": "F", "length_ang": 1.801, "bond_order": 0.42, "charge": -0.68, "hydrogen_bonds_accepted": 0, "angle_from_the_leaving_atom": 85}]}, {"point": "saddle 2", "what": "Between the two ends of its descents, Si2–Si5 breaks and H9 moves from O3 to Si5.", "unstable_mode_per_cm": "80i", "that_mode_mostly_changes": ["Si2–Si5"], "free_energy_at_25_C_kJ_per_mol": {"ωB97M-V": -5.2, "PBE0-D3(BJ)": 2.3, "r²SCAN-D4": -3.3, "LC-ωPBE-D3(BJ)": 20.6, "CCSD(T)": -4.1, "ωB97M-V in C-PCM": -10.3}, "energy_without_thermal_terms_by_ωB97M-V_kJ_per_mol": -39.2, "centre": "Si2", "centre's_charge": 1.93, "centre's_neighbours": [{"atoms": "Si2–Si5", "group": "SiH₃, which leaves", "length_ang": 3.284, "bond_order": 0.2, "charge": -0.28}, {"atoms": "Si2–O1", "group": "OH", "length_ang": 1.64, "bond_order": 0.75, "charge": -0.91, "hydrogen_bonds_accepted": 0, "angle_from_the_leaving_atom": 81}, {"atoms": "Si2–O3", "group": "OH", "length_ang": 1.647, "bond_order": 0.72, "charge": -0.89, "hydrogen_bonds_accepted": 1, "angle_from_the_leaving_atom": 80}, {"atoms": "Si2–O4", "group": "OH", "length_ang": 1.64, "bond_order": 0.75, "charge": -0.91, "hydrogen_bonds_accepted": 0, "angle_from_the_leaving_atom": 81}, {"atoms": "Si2–F6", "group": "F", "length_ang": 1.623, "bond_order": 0.59, "charge": -0.61, "hydrogen_bonds_accepted": 0, "angle_from_the_leaving_atom": 179}], "other_imaginary_modes_counted_as_real_per_cm": ["7i"]}, {"point": "the products' complex", "molecules": "SiH₄O₄F⁻ + SiH₄", "free_energy_at_25_C_kJ_per_mol": {"ωB97M-V": -120.3, "PBE0-D3(BJ)": -91.7, "r²SCAN-D4": -113.1, "LC-ωPBE-D3(BJ)": -99.7, "CCSD(T)": -118.8, "ωB97M-V in C-PCM": -115.8}, "energy_without_thermal_terms_by_ωB97M-V_kJ_per_mol": -169.7, "centre": "Si2", "centre's_charge": 1.9, "centre's_neighbours": [{"atoms": "Si2–Si5", "group": "SiH₄, which leaves", "length_ang": 4.152, "bond_order": 0, "charge": 0.58}, {"atoms": "Si2–O1", "group": "OH", "length_ang": 1.689, "bond_order": 0.67, "charge": -0.93, "hydrogen_bonds_accepted": 0}, {"atoms": "Si2–O3", "group": "OH", "length_ang": 1.731, "bond_order": 0.58, "charge": -0.97, "hydrogen_bonds_accepted": 0}, {"atoms": "Si2–O4", "group": "OH", "length_ang": 1.686, "bond_order": 0.68, "charge": -0.94, "hydrogen_bonds_accepted": 0}, {"atoms": "Si2–F6", "group": "F", "length_ang": 1.791, "bond_order": 0.44, "charge": -0.68, "hydrogen_bonds_accepted": 0}, {"atoms": "Si2–O7", "group": "OH", "length_ang": 1.69, "bond_order": 0.67, "charge": -0.94, "hydrogen_bonds_accepted": 0}]}], "barrier": {"at_25_C_kJ_per_mol": {"ωB97M-V": 15.8, "PBE0-D3(BJ)": 27.8, "r²SCAN-D4": 23.3, "LC-ωPBE-D3(BJ)": 31.5, "CCSD(T)": 19.7, "ωB97M-V in C-PCM": 19.7}, "range_over_the_methods_kJ_per_mol": 15.7, "that_range_as_percent_of_ωB97M-V's_barrier": 99, "by_ωB97M-V_it_runs": "from the reactants' complex to saddle 1", "its_parts_by_ωB97M-V_kJ_per_mol": {"energy_in_a_vacuum": -1.5, "the_continuum": 11.4, "zero_point_energy": 2.8, "thermal_enthalpy": -1.5, "minus_T_times_entropy": 4.7}, "the_same_rise_by_the_structures'_B3LYP-D4_kJ_per_mol": 33.7}, "rates": [{"celsius": 25, "barrier_by_ωB97M-V_kJ_per_mol": 15.8, "log10_of_the_rate_per_second_with_1_mol_per_L_of_etchant": {"ωB97M-V": 10.0, "PBE0-D3(BJ)": 7.9, "r²SCAN-D4": 8.7, "LC-ωPBE-D3(BJ)": 7.3, "CCSD(T)": 9.3, "ωB97M-V in C-PCM": 9.3}, "log10_of_the_dilute_rate_constant_from_the_separate_reactants_by_ωB97M-V_L_per_mol_s": "so high that the reactants' meeting would limit it"}, {"celsius": 80, "barrier_by_ωB97M-V_kJ_per_mol": 16.4, "log10_of_the_rate_per_second_with_1_mol_per_L_of_etchant": {"ωB97M-V": 10.4, "PBE0-D3(BJ)": 8.7, "r²SCAN-D4": 9.3, "LC-ωPBE-D3(BJ)": 8.4, "CCSD(T)": 9.9, "ωB97M-V in C-PCM": 9.9}}], "net_reaction": {"about": "That bond's reaction with the neutral reagent, between separate molecules in the continuum with no explicit water, each at 1 mol/L but for water, which is pure. Against eight measured equilibria, ωB97M-V's net reactions are 28 kJ/mol (109%) too favourable for the four in which HF replaces a borate's OH, and 6 (47%) off on average for the rest. Against the NBS tables (Wagman et al., J. Phys. Chem. Ref. Data 11, Suppl. 2, 1982), ωB97M-V in SMD hydrates a lone HF 14 kJ/mol (43%) too weakly, and a water 4 kJ/mol (16%) too strongly, which by itself makes the side with HF too high.", "smiles": "F + O[Si](O)(O)[SiH3] >> O[Si](O)(O)F + [SiH4]", "free_energy_at_25_C_kJ_per_mol": {"ωB97M-V": -163.8, "PBE0-D3(BJ)": -142.8, "r²SCAN-D4": -160.7, "LC-ωPBE-D3(BJ)": -148.9, "CCSD(T)": -160.9, "ωB97M-V in C-PCM": -165.5}, "energy_without_thermal_terms_by_ωB97M-V_kJ_per_mol": -155.5}, "other_saddles_or_held_points": {"about": "These are the structures' own B3LYP-D4 energies, with no thermal terms, above the reactants' complex. None is on the paths above.", "list": [{"between": ["the products' complex", "an intermediate with the bond broken and a new group on the centre"], "is_a_saddle": true, "energy_kJ_per_mol": 40.4, "changing_bonds_ang": ["O–H 1.21", "Si–H 1.87"]}, {"between": ["intermediate 1", "an intermediate with the bond broken and a new group on the centre"], "is_a_saddle": true, "energy_kJ_per_mol": 76.1, "changing_bonds_ang": ["Si–Si 2.99"]}]}, "starts_in_the_search": 8859, "series": ["Si–SiH₃, with OH or SiH₃ on the centre, in which what changes is the number of SiH₃ groups on the centre", "Si–SiH₃, with H or OH on the centre, in which what changes is the number of OH groups on the centre", "Si–SiH₃, with OH or F on the centre, in which what changes is the number of F groups on the centre", "M(OH)₃–M′H₃, in which what changes is the elements M and M′", "Si(OH)₃ bound to a larger piece of Si or SiGe, in which what changes is the group that leaves", "Si(OH)₃ bound to a substituted Si, in which what changes is the group that leaves", "Si(OH)₃ bound to a dopant, in which what changes is the group that leaves", "Si(OH)₃–SiH₃ with each etchant"], "structures_ang": {"the separate cluster": ["O -1.732 -1.015 0.006", "Si -0.203 -0.495 -0.323", "O 0.936 -1.598 0.124", "O -0.298 -0.325 -1.960", "Si 0.374 1.481 0.791", "H -1.951 -1.254 0.920", "H 0.886 -2.505 -0.220", "H 0.492 -0.037 -2.441", "H 0.319 1.281 2.263", "H -0.574 2.564 0.421", "H 1.750 1.904 0.418"], "the reactants' complex": ["O -1.663 0.287 -2.124", "Si -0.665 0.043 -0.830", "O -0.055 -1.469 -0.895", "O 0.531 1.174 -0.897", "Si -2.003 0.365 1.066", "F 2.009 -1.959 0.390", "O 2.715 0.479 0.522", "H -1.287 0.209 -3.015", "H 0.795 -1.696 -0.359", "H 1.353 0.998 -0.361", "H -1.187 0.168 2.295", "H -2.568 1.742 1.113", "H -3.138 -0.597 1.116", "H 2.666 0.765 1.446", "H 2.497 -0.508 0.534"], "saddle 1": ["O -0.896 1.089 0.845", "Si -0.909 -0.050 -0.365", "O -0.910 0.589 -1.908", "O -2.521 -0.549 -0.271", "Si 0.200 -2.060 0.023", "F 1.274 0.421 -0.601", "O 1.718 2.237 1.117", "H -0.050 1.548 1.023", "H -0.016 0.893 -2.134", "H -3.190 0.143 -0.388", "H 1.134 -1.950 1.177", "H 0.990 -2.491 -1.163", "H -0.721 -3.193 0.342", "H 2.187 1.861 1.878", "H 1.711 1.512 0.425"], "intermediate 1": ["O -1.073 -1.740 -0.096", "Si 0.326 -0.826 -0.362", "O 1.795 -1.662 -0.288", "O 0.428 -0.364 1.330", "Si 0.227 1.418 -1.074", "F 0.216 -1.220 -2.116", "O -1.595 1.171 2.285", "H -1.401 -2.157 -0.906", "H 2.029 -2.071 -1.134", "H 0.523 -1.112 1.941", "H -1.065 1.711 -1.764", "H 1.293 1.708 -2.080", "H 0.372 2.457 -0.013", "H -1.233 2.068 2.337", "H -0.844 0.619 1.940"], "saddle 2": ["O -1.316 -0.956 -1.436", "Si 0.160 -0.886 -0.726", "O 0.806 0.609 -0.487", "O 0.544 -2.051 0.363", "Si -1.687 0.119 1.797", "F 1.082 -1.368 -1.972", "O 3.144 1.656 -1.614", "H -2.035 -0.687 -0.839", "H 0.394 1.090 0.252", "H 0.090 -1.935 1.215", "H -1.685 -0.700 3.080", "H -1.479 1.492 2.421", "H -3.195 0.201 1.600", "H 2.864 2.116 -2.420", "H 2.313 1.300 -1.233"], "the products' complex": ["O -0.549 -1.219 -0.087", "Si 0.281 -0.449 -1.340", "O 1.826 -0.905 -0.706", "O 0.644 -1.273 -2.765", "Si -0.356 0.752 2.584", "F -1.303 -0.009 -2.053", "O 0.620 1.201 -1.197", "H -1.506 -1.092 -0.143", "H 1.964 -0.585 0.196", "H -0.074 -1.217 -3.410", "H -1.180 1.420 1.550", "H 1.021 0.527 2.085", "H -0.290 1.631 3.781", "H -0.124 1.754 -1.473", "H -0.974 -0.536 2.979"]}, "run_times": ["search by a learned potential (OrbMol-v2) plus a model of solvation, 2 runs (11 to 15 atoms): 36 to 1,459 s each on 16 vCPUs (AMD EPYC, Intel Xeon).", "convergence of saddles, with the descents to their ends, by B3LYP-D4 in C-PCM water, in PySCF, 6 runs (15 atoms): 38 to 956 s each on 4 vCPUs (AMD EPYC, Intel Xeon).", "relaxation of the lowest candidates by B3LYP-D4 in C-PCM water, in PySCF, 8 runs (2 to 15 atoms): 12 to 259 s each on 4 vCPUs (AMD EPYC, Intel Xeon).", "vibrations by B3LYP-D4 in C-PCM water, in PySCF, 5 runs (15 atoms): 112 to 287 s each on 16 vCPUs (AMD EPYC).", "def2-TZVPD single points in PySCF, in four functionals in SMD water, and in ωB97M-V also in C-PCM and a vacuum, 11 runs (2 to 15 atoms): 11 to 284 s each on 4 vCPUs (AMD EPYC, Intel Xeon).", "vibrations by B3LYP-D4 in C-PCM water, in PySCF, 5 runs (2 to 11 atoms): 7 to 167 s each on 4 vCPUs (AMD EPYC).", "search by a learned potential (OrbMol-v2) plus a model of solvation, 4 runs (2 to 8 atoms): 11 to 142 s each on 4 vCPUs (AMD EPYC)."]}